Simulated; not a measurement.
{"material": "amorphous Al₀.₇Nb₀.₃O₁.₈ on monolayer WS₂", "family": "amorphous insulators on monolayer channels", "design": {"channel": "WS2", "host": "Al", "guest": "Nb", "share": 0.3, "nitrogen": 0}, "what": "one cell of amorphous Al₀.₇Nb₀.₃O₁.₈", "formula": "Al28Nb12O72", "method": "Quenched from the melt with the learned potential PET-MAD, which also gave the vibrations, and relaxed with its cell in r²SCAN (our DFT code). The gap with vibrations is from one snapshot, so its difference from the gap at rest is noisy. A gap is at Γ. It passes over one filled level for every 20 anions, and up to as many empty ones that are spread over fewer than ten atoms. The number of empty levels that are passed over is 4 in r²SCAN, 2 in HSE06, and in dielectric-dependent PBE0 2 at rest and 4 in the snapshot. So those four gaps may not all end on the same level. With 2 empty levels passed over in each, and the same filled ones, the gaps would be 3.92, 5.05, 6.55 and 5.85 eV. Our DFT code is version 0.2.0, and VASP is version 6.6.1, in our patched build r10. PET-MAD gives forces in two ways, as the gradient of its energy and by a quicker direct prediction, which needn't agree with it. This cell was quenched with the gradient, and the glasses in the method's own check against measurements with the direct forces. The optical permittivity is from r²SCAN in VASP.", "check_against_measurements": {"summary": "This method failed its check, against 20 barriers for holes by photoemission on MoS₂ and WS₂ of one or more layers. A change of insulator was 1.31 eV off (root mean square), where 0.5 was allowed and predicting no change gives 1.28. The values were 1.0 eV off, and the worst, one each of TiO₂ and ZnO, 2.5 eV. Three changes of channel on silica were 0.95 eV off, against 0.57. Six conduction edges by internal photoemission were from 0.4 eV too low to 1.4 eV too high. These figures are from before hydrogen was tethered to the anions in the melt. The channel's gap, which the barrier for electrons subtracts, is unchecked, as are the density, the permittivity and the bonds.", "properties": {}}, "caveats": ["By our own rule, a cell is partly crystallised if its cations' strongest Bragg peak is over half a perfect crystal's. Glassy ones have 0.15 to 0.4 of it, and some lie between.", "The hybrid's gaps of these glasses can miss those of real films by about 2 eV either way. Silica's is 9.9 eV against a measured 8.9 (Afanas'ev and Stesmans, 2000)."], "quench_ps": 13.8, "partly_crystallised": false, "density_g_cm3": 3.287, "optical_permittivity_zz": 3.081, "gap_ev": {"r2scan": 4.148, "hse06": 5.053, "dielectric_dependent_pbe0": 6.553, "dielectric_dependent_pbe0_with_vibrations": 6.212}, "cations": {"Al": {"anions_around": 4.357, "median_bond_angstrom": 1.79}, "Nb": {"anions_around": 5.5, "median_bond_angstrom": 1.951}}, "largest_force_left_ev_angstrom": 0.044, "structure_from_learned_potential": {"lattice_angstrom": [[11.69, 0.0, 0.0], [0.0, 11.69, 0.0], [0.0, 0.0, 11.69]], "sites_fractional": [["Al", 0.5673, 0.1194, 0.2605], ["O", 0.2514, 0.5397, 0.9048], ["Nb", 0.898, 0.6064, 0.9559], ["O", 0.0787, 0.2836, 0.5801], ["Nb", 0.7146, 0.2901, 0.0615], ["Al", 0.4183, 0.0042, 0.6222], ["Al", 0.1452, 0.1694, 0.3216], ["O", 0.3332, 0.2501, 0.0645], ["O", 0.2128, 0.8318, 0.4969], ["O", 0.3775, 0.3932, 0.6933], ["O", 0.5718, 0.2245, 0.0791], ["Al", 0.1328, 0.4543, 0.8895], ["Nb", 0.4937, 0.2505, 0.7037], ["O", 0.0289, 0.6532, 0.8128], ["O", 0.8304, 0.5866, 0.0988], ["O", 0.9354, 0.8116, 0.6765], ["O", 0.3512, 0.911, 0.312], ["Nb", 0.9541, 0.9693, 0.7083], ["O", 0.1851, 0.1888, 0.1836], ["Al", 0.5981, 0.3922, 0.2979], ["O", 0.4234, 0.1562, 0.2876], ["O", 0.1375, 0.0244, 0.3673], ["Al", 0.4914, 0.8814, 0.3228], ["Al", 0.5773, 0.4996, 0.9547], ["O", 0.191, 0.7632, 0.9939], ["O", 0.3869, 0.8556, 0.6382], ["O", 0.3787, 0.5695, 0.3199], ["O", 0.2386, 0.0542, 0.9545], ["O", 0.6874, 0.5495, 0.6146], ["O", 0.6072, 0.611, 0.0527], ["Al", 0.0026, 0.3165, 0.4563], ["Nb", 0.0545, 0.2614, 0.735], ["O", 0.0046, 0.1884, 0.3758], ["O", 0.8999, 0.2799, 0.7476], ["O", 0.5617, 0.9622, 0.5872], ["Al", 0.5275, 0.8133, 0.5815], ["Al", 0.2522, 0.7752, 0.6388], ["O", 0.7397, 0.8688, 0.4865], ["Nb", 0.8367, 0.8126, 0.375], ["O", 0.2591, 0.256, 0.376], ["O", 0.0055, 0.9363, 0.8652], ["O", 0.513, 0.7664, 0.4368], ["Al", 0.3799, 0.1827, 0.4338], ["Al", 0.7296, 0.2642, 0.4381], ["O", 0.7616, 0.7989, 0.2273], ["O", 0.7871, 0.6226, 0.8363], ["Al", 0.1164, 0.7238, 0.4549], ["Al", 0.3967, 0.4953, 0.1727], ["Al", 0.6989, 0.5632, 0.1635], ["Nb", 0.2169, 0.4932, 0.3494], ["O", 0.9887, 0.0087, 0.5575], ["Al", 0.4569, 0.2935, 0.0032], ["O", 0.5175, 0.773, 0.2169], ["O", 0.8935, 0.9582, 0.3358], ["Nb", 0.1767, 0.174, 0.0113], ["Al", 0.8775, 0.1139, 0.0238], ["Al", 0.7789, 0.1898, 0.776], ["O", 0.9165, 0.5645, 0.5917], ["Al", 0.6688, 0.0057, 0.4886], ["O", 0.6468, 0.2368, 0.3111], ["O", 0.0032, 0.4835, 0.9568], ["O", 0.7009, 0.4102, 0.1787], ["O", 0.3777, 0.6338, 0.1061], ["O", 0.1564, 0.6369, 0.3419], ["O", 0.8282, 0.2061, 0.1339], ["O", 0.4641, 0.4407, 0.0346], ["O", 0.6966, 0.4072, 0.9496], ["O", 0.7812, 0.187, 0.9269], ["O", 0.3419, 0.6484, 0.6928], ["O", 0.3359, 0.0516, 0.5037], ["O", 0.4687, 0.2422, 0.5371], ["O", 0.079, 0.4171, 0.3768], ["O", 0.8256, 0.974, 0.0376], ["O", 0.7444, 0.1304, 0.4969], ["Al", 0.5039, 0.7248, 0.0639], ["O", 0.1444, 0.2981, 0.8884], ["O", 0.1331, 0.6644, 0.5964], ["Nb", 0.7915, 0.5159, 0.5021], ["Nb", 0.2691, 0.497, 0.6649], ["O", 0.6524, 0.2363, 0.7086], ["O", 0.4207, 0.7265, 0.922], ["O", 0.6089, 0.829, 0.0115], ["O", 0.7919, 0.6326, 0.3981], ["O", 0.5754, 0.7333, 0.6997], ["O", 0.1782, 0.827, 0.7562], ["O", 0.6002, 0.56, 0.2803], ["O", 0.4804, 0.2887, 0.859], ["O", 0.5515, 0.5599, 0.8197], ["O", 0.0675, 0.1085, 0.7425], ["O", 0.0215, 0.1351, 0.0131], ["Al", 0.9908, 0.0395, 0.4144], ["Al", 0.2959, 0.6578, 0.9827], ["O", 0.6632, 0.405, 0.4374], ["O", 0.2576, 0.4255, 0.204], ["O", 0.457, 0.3705, 0.2465], ["O", 0.8208, 0.0481, 0.7362], ["Al", 0.6719, 0.6179, 0.7439], ["O", 0.9544, 0.7476, 0.9915], ["Al", 0.2589, 0.9501, 0.4153], ["Al", 0.3284, 0.269, 0.2196], ["Nb", 0.0833, 0.7975, 0.8843], ["Al", 0.4598, 0.6789, 0.7873], ["O", 0.2675, 0.4803, 0.5092], ["O", 0.9778, 0.7657, 0.4311], ["O", 0.8584, 0.3517, 0.4716], ["O", 0.6162, 0.0191, 0.1575], ["Al", 0.9943, 0.67, 0.6669], ["O", 0.4269, 0.1089, 0.7254], ["O", 0.1313, 0.4418, 0.7332], ["Nb", 0.7064, 0.9016, 0.1085], ["Al", 0.4971, 0.6595, 0.3245], ["O", 0.5788, 0.0003, 0.3645]]}, "structure_after_r2scan": {"lattice_angstrom": [[11.875, -0.395, -0.516], [-0.395, 11.433, -0.268], [-0.516, -0.268, 11.287]], "sites_fractional": [["Al", 0.5638, 0.1217, 0.2377], ["O", 0.2579, 0.5385, 0.8865], ["Nb", 0.9244, 0.6299, 0.9753], ["O", 0.0555, 0.277, 0.5609], ["Nb", 0.7116, 0.2984, 0.0982], ["Al", 0.4228, 0.0153, 0.6241], ["Al", 0.1343, 0.1913, 0.314], ["O", 0.328, 0.2234, 0.0417], ["O", 0.216, 0.8299, 0.4939], ["O", 0.3648, 0.3944, 0.7008], ["O", 0.5635, 0.2083, 0.0812], ["Al", 0.1317, 0.451, 0.8915], ["Nb", 0.4976, 0.2693, 0.7027], ["O", 0.0337, 0.6845, 0.8194], ["O", 0.8472, 0.6018, 0.1062], ["O", 0.9093, 0.7845, 0.6177], ["O", 0.3301, 0.8991, 0.2987], ["Nb", 0.9208, 0.9544, 0.6798], ["O", 0.1768, 0.1789, 0.1692], ["Al", 0.5997, 0.4103, 0.307], ["O", 0.4219, 0.1474, 0.2676], ["O", 0.1333, 0.0325, 0.3582], ["Al", 0.4702, 0.8862, 0.3285], ["Al", 0.5754, 0.4839, 0.9603], ["O", 0.2168, 0.7641, 0.9983], ["O", 0.3929, 0.8666, 0.6532], ["O", 0.3757, 0.5646, 0.3293], ["O", 0.1718, 0.0055, 0.9542], ["O", 0.6981, 0.5664, 0.6294], ["O", 0.6148, 0.6056, 0.0667], ["Al", 0.9884, 0.3083, 0.4241], ["Nb", 0.037, 0.2545, 0.7185], ["O", 0.9861, 0.1717, 0.3457], ["O", 0.8907, 0.272, 0.7438], ["O", 0.5632, 0.9808, 0.5976], ["Al", 0.5273, 0.8274, 0.5996], ["Al", 0.2559, 0.7826, 0.6459], ["O", 0.7321, 0.8812, 0.4912], ["Nb", 0.8467, 0.809, 0.41], ["O", 0.2748, 0.2559, 0.3641], ["O", 0.9737, 0.9127, 0.8262], ["O", 0.4972, 0.7774, 0.4501], ["Al", 0.3894, 0.177, 0.4185], ["Al", 0.7333, 0.2683, 0.4283], ["O", 0.7569, 0.7565, 0.2496], ["O", 0.8014, 0.6458, 0.8584], ["Al", 0.1172, 0.7113, 0.4467], ["Al", 0.4013, 0.4875, 0.1734], ["Al", 0.7206, 0.6002, 0.1892], ["Nb", 0.2262, 0.4752, 0.3423], ["O", 0.9542, 0.9692, 0.5125], ["Al", 0.4555, 0.2805, 0.999], ["O", 0.5167, 0.7801, 0.23], ["O", 0.8708, 0.9393, 0.2995], ["Nb", 0.1572, 0.1568, 0.9989], ["Al", 0.8649, 0.1237, 0.0255], ["Al", 0.768, 0.1794, 0.7744], ["O", 0.9263, 0.5361, 0.6144], ["Al", 0.6635, 0.0141, 0.4922], ["O", 0.6539, 0.2482, 0.2884], ["O", 0.0227, 0.5026, 0.9651], ["O", 0.7141, 0.437, 0.208], ["O", 0.3901, 0.6254, 0.1106], ["O", 0.1482, 0.606, 0.3393], ["O", 0.843, 0.2297, 0.1402], ["O", 0.464, 0.4303, 0.0444], ["O", 0.6977, 0.4004, 0.9774], ["O", 0.7613, 0.1737, 0.9268], ["O", 0.3433, 0.6543, 0.6984], ["O", 0.3415, 0.0514, 0.4946], ["O", 0.4722, 0.2541, 0.5332], ["O", 0.095, 0.3606, 0.3371], ["O", 0.8476, 0.9761, 0.0556], ["O", 0.7451, 0.1424, 0.4974], ["Al", 0.5243, 0.7234, 0.0772], ["O", 0.1395, 0.2895, 0.8821], ["O", 0.1299, 0.6659, 0.5981], ["Nb", 0.7911, 0.5155, 0.5197], ["Nb", 0.2596, 0.4969, 0.6792], ["O", 0.6487, 0.2431, 0.7088], ["O", 0.4361, 0.731, 0.9328], ["O", 0.6379, 0.8264, 0.0426], ["O", 0.8025, 0.6337, 0.4188], ["O", 0.5819, 0.7459, 0.7164], ["O", 0.1898, 0.8443, 0.7631], ["O", 0.5958, 0.5698, 0.2989], ["O", 0.5043, 0.3252, 0.8659], ["O", 0.5605, 0.5638, 0.8272], ["O", 0.0389, 0.0946, 0.7126], ["O", 0.0038, 0.1509, 0.9944], ["Al", 0.9849, 0.0244, 0.3788], ["Al", 0.3108, 0.659, 0.9822], ["O", 0.6607, 0.398, 0.4575], ["O", 0.2626, 0.4097, 0.1855], ["O", 0.4586, 0.3674, 0.2543], ["O", 0.7982, 0.0377, 0.7134], ["Al", 0.6799, 0.6346, 0.7641], ["O", 0.9973, 0.7743, 0.0184], ["Al", 0.2473, 0.9474, 0.4021], ["Al", 0.3292, 0.2591, 0.2064], ["Nb", 0.11, 0.8319, 0.8999], ["Al", 0.4713, 0.6812, 0.7958], ["O", 0.2484, 0.4759, 0.5141], ["O", 0.9933, 0.7648, 0.3938], ["O", 0.8595, 0.3632, 0.4408], ["O", 0.6606, 0.0284, 0.1797], ["Al", 0.9972, 0.6708, 0.6676], ["O", 0.4244, 0.1279, 0.7316], ["O", 0.1183, 0.4334, 0.7297], ["Nb", 0.7452, 0.906, 0.1469], ["Al", 0.496, 0.6655, 0.3347], ["O", 0.5602, 0.014, 0.3652]]}, "run_times": ["r²SCAN and HSE06 on the channel in our DFT code, 2 runs (3 to 12 atoms): 22 to 28 s each on 16 vCPUs (AMD EPYC, Intel Xeon).", "melt and quench of the film with PET-MAD, 16 runs (135 atoms): 810 to 2,739 s each on 4 vCPUs (AMD EPYC, Intel Xeon).", "relaxation of the sheet on the film with PET-MAD and D3, 16 runs (171 atoms): 274 to 690 s each on 4 vCPUs (AMD EPYC, Intel Xeon).", "r²SCAN+rVV10 relaxation of the stack in our DFT code, 16 runs (171 atoms): 51 to 318 s each on 16 vCPUs (AMD EPYC, Intel Xeon).", "melt, quench and vibrations of the glass with PET-MAD, on its energy's gradient, 6 runs (112 atoms): 5,863 to 6,122 s each on 4 vCPUs (AMD EPYC).", "r²SCAN relaxation of the glass in our DFT code, 6 runs (112 atoms): 132 to 457 s each on 16 vCPUs (AMD EPYC).", "levels of the glass in our DFT code, once with HSE06 and twice with dielectric-dependent PBE0, 6 runs (112 atoms): 163 to 801 s each on 16 vCPUs (AMD EPYC, Intel Xeon)."]}